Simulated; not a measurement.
{"formula": "BiMnO(PO4)", "space_group": "P2_1/c", "property": "refractive index and optical absorption", "method": {"name": "r²SCAN+U by independent particles, moved to HSE06's gap, without excitons, local fields, phonons or spin–orbit coupling", "program": "dft", "known_error": "We have no test on magnets, and in our tests on 54 other crystals with direct gaps over 1.2 eV, it missed the refractive index measured below the gap by 3% on average."}, "notes": ["In a magnet one shift for all transitions is crude, and those within an ion's own shell, which colour many such crystals, are missing. If p, d or f levels of Bi form a band edge, spin–orbit coupling mixes them, which can brighten a weak or forbidden transition, though not one that parity forbids, and can shrink the spread between polarisations.", "Spin–orbit coupling, which is left out, narrows the band gap by an estimated 0.53 eV, and may move the onsets by as much.", "The onsets share the error of HSE06's gap. In our tests on 44 magnetic insulators of 3d metals, HSE06 missed the measured gap, mostly an edge of absorption, by 0.7 eV on average, and was usually too wide.", "The remaining notes are on the crystal's structure and ground state.", "In our tests on oxides of divalent Mn or Ni, the gap in r²SCAN with a U was mostly too narrow, by up to 1.8 eV.", "With spin–orbit coupling a gap in r²SCAN+U is usually too narrow, so it needn't be nearer the real one than the gap without.", "r²SCAN+U can choose the wrong magnetic order, or give one to a crystal that really has none."], "caution": "The crystal's structure or ground state is in some doubt; see the notes after the results.", "values": {"refractive_index_at_long_wavelengths": 1.91, "electronic_permittivity": 3.63, "refractive_index_at_589_nm": 1.94, "refractive_index_at_589_nm_by_polarisation": {"at 44° from c": 1.92, "along b": 1.95, "at 21° from a": 1.96}, "birefringence_at_long_wavelengths": 0.042, "birefringence_at_589_nm": 0.048, "abbe_number": 33, "onset_of_direct_absorption_at_1_per_μm_eV": 4.28, "onset_above_band_gap_eV": 0.15, "onset_of_direct_absorption_at_10_per_μm_eV": 5.63, "direct_absorption_at_589_nm_per_μm": 0, "efficiency_of_an_ideal_solar_cell_0.5_μm_thick_by_direct_absorption_percent": 0.0}, "structure": {"cell": {"a": 5.37, "b": 11.371, "c": 7.634, "beta": 112.29}, "sites": [["Bi", "4e", 0.0643, 0.0969, 0.1861], ["Mn", "4e", 0.4432, 0.0896, 0.8119], ["P", "4e", 0.1867, 0.6501, 0.9795], ["O", "4e", 0.1198, 0.172, 0.5991], ["O", "4e", 0.2347, 0.0232, 0.9852], ["O", "4e", 0.27, 0.5783, 0.838], ["O", "4e", 0.2709, 0.5823, 0.1677], ["O", "4e", 0.3179, 0.727, 0.5078]], "relaxed_in": "r²SCAN+U (U = 1.7 eV on Mn)", "starting_structure": "a measured one from the Crystallography Open Database"}, "ground_state": {"method": "r²SCAN+U", "program": "dft", "energy_above_hull_meV_per_atom": 0, "magnetic_order": "antiferromagnetic"}, "notes_on_the_results": {"notes": ["Every transition is moved up by 0.90 eV, which makes the least direct gap 4.14 eV, as in HSE06. That is also its band gap.", "The transition across r²SCAN+U's least direct gap is forbidden or nearly so: its Kane energy 2|p|²/m is under 0.01 eV. The first transition at that point whose mean Kane energy is 1 eV or more lies 1.86 eV higher.", "Some polarisation reaches 1 per μm at 4.27 eV, and at 4.40 eV all of them do, a spread of 0.13 eV. The first polarisation lies nearly perpendicular to the ab plane and the last along b, 90° apart. In between, the strongest absorption falls back to 1.8 per μm, at 4.40 eV.", "Up to 11 eV, the mean ε₂, smoothed, has a peak of 5.1 at 7.9 eV.", "The remaining notes are on the crystal's structure and ground state.", "The ground state's band edges weren't searched for again with spin–orbit coupling, so its gap with that may be too wide."]}, "run_times": {"this_property": ["HSE06 single point with band energies (64 atoms, 6 k-points, bands at 2 k-points, spin-polarised): 77 s on 32 vCPUs (AMD EPYC).", "r²SCAN+U single point with independent-particle optics (64 atoms, 48 k-points, 226 empty bands, spin-polarised): 69 min on 32 vCPUs (AMD EPYC).", "r²SCAN+U single point with independent-particle optics (64 atoms, 48 k-points, 1 k-point for the optics, 138 empty bands, spin-polarised): 2.2 min on 16 vCPUs (AMD EPYC).", "Together these used 38 vCPU-hours."]}}